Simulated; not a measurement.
{"formula": "V4OF11", "space_group": "P1", "property": "surface energy and band edges", "of": {"face": "(1 0 0)", "terminations": ["2 F, with F at 0.37 Å, 2 V at 0.98 Å, F at 1.59 Å, 2 F at 1.94 Å, 2 F at 2.56 Å and F at 3.01 Å beneath it as cut", "2 F, with O at 0.52 Å beneath it as cut"]}, "method": {"name": "r²SCAN+U (U = 1 eV on V) on a slab", "program": "dft"}, "notes": ["The cut breaks 10.3 V–F (1.93 to 1.98 Å) bonds per nm², for the two new faces together.", "The slab's two sides differ, so its energy and stress are their means, and any pair of numbers is in the order of the terminations.", "With a U, the d or f electrons at a face may have several states, and no other was sought.", "The slab is bare and stoichiometric. A learned potential (PET-OMat) chose its cut.", "The remaining notes are on the crystal's structure and ground state.", "In our tests on five chlorides and bromides, the gap in r²SCAN with a U was up to 1.5 eV too narrow. We have tested no fluoride, whose gap may be several eV too narrow.", "r²SCAN+U can choose the wrong magnetic order, or give one to a crystal that really has none."], "caution": "Some of these results are doubtful; see the notes after them.", "structure": {"cell": {"a": 5.106, "b": 5.336, "c": 7.325, "alpha": 85.84, "beta": 89.45, "gamma": 89.97}, "sites": [["V", "1a", 0, 0, 0], ["V", "1a", 0.0016, 0.0005, 0.502], ["V", "1a", 0.5019, 0.5004, -0.0003], ["V", "1a", 0.5124, 0.5006, 0.4781], ["O", "1a", 0.589, 0.5004, 0.259], ["F", "1a", 0.1208, 0.0021, 0.7541], ["F", "1a", 0.19, 0.3098, 0.4484], ["F", "1a", 0.1886, 0.6907, 0.0507], ["F", "1a", 0.307, 0.8102, 0.4453], ["F", "1a", 0.3135, 0.195, 0.0575], ["F", "1a", 0.3997, 0.4986, 0.7393], ["F", "1a", 0.6859, 0.8058, 0.9397], ["F", "1a", 0.6967, 0.1936, 0.5599], ["F", "1a", 0.8086, 0.6924, 0.5577], ["F", "1a", 0.8103, 0.3082, 0.9456], ["F", "1a", 0.8816, 0.9976, 0.2482]], "relaxed_in": "r²SCAN+U (U = 1 eV on V)", "starting_structure": "a calculated one from the Materials Project", "slab": {"atoms": 64, "thickness_A": 20.4, "surface_cell": {"a": 5.34, "b": 7.32, "gamma": 85.8}}}, "values": {"mean_surface_energy_J_per_m2": null, "ionisation_energy_eV": null, "electron_affinity_eV": null}, "ground_state": {"method": "r²SCAN+U", "program": "dft", "energy_above_hull_meV_per_atom": 2, "magnetic_order": "ferromagnetic"}, "notes_on_the_results": {"notes": ["As cut, the slab has an electric field inside, from a polar cut or from charge that passes between its sides, and it wasn't relaxed. Another termination of this face needn't have one. Such a field tilts a slab's levels, and makes its energy depend on its thickness. So its figures are unreliable, and none is given as a value."], "on_the_method": {"known_error": "None applies, since it gives no value."}}, "run_times": {"this_property": ["The learned potential PET-OMat, first guess at the structure, which DFT may not use (16 atoms): 16 s on 4 vCPUs (AMD EPYC).", "The learned potential PET-OMat, screening and relaxations of candidate slabs, 3 runs (at most 96 atoms): from 2.0 min (1 face) to 12 min (13 faces) on 16 vCPUs (AMD EPYC), summing to 17 min.", "r²SCAN+U single point, 25 runs (spin-polarised): from 16 s (16 atoms, 4×4×4 k-mesh) to 47 min (48 atoms, 121 k-points, cell with vacuum) on 16 vCPUs, summing to 2.2 h.", "r²SCAN+U relaxation in a fixed cell, 12 runs (spin-polarised): from 35 s (16 atoms, 168 k-points, 6 steps) to 11 min (48 atoms, 20 k-points, cell with vacuum, 8 steps) on 16 vCPUs, summing to 34 min.", "r²SCAN+U single point with band energies, 3 runs (48 atoms, spin-polarised, cell with vacuum): from 84 s to 2.5 min (both of those: 24 k-points, bands at 29 k-points) on 16 vCPUs, summing to 6.0 min.", "r²SCAN+U single point with band energies (16 atoms, 32 k-points, bands at 1 k-point, spin-polarised): 43 s on 4 vCPUs (Intel Xeon).", "HSE06 single point with band energies (16 atoms, 32 k-points, bands at 1 k-point, spin-polarised): 85 s on 16 vCPUs (AMD EPYC).", "HSE06 single point, 3 runs (32 atoms, 12 k-points, spin-polarised, cell with vacuum): 63 to 78 min each on 16 vCPUs (Intel Xeon), summing to 3.5 h.", "Together these used 106 vCPU-hours.", "These runs were for 5 cuts of its faces together."]}}